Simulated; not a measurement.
{"formula": "C28H24O4", "space_group": "P-1", "property": "spin–orbit splittings at the band edges", "method": {"name": "r²SCAN with spin–orbit coupling", "program": "dft", "known_error": "In our tests on 11 semiconductors with no atom heavier than tellurium, r²SCAN's split-off energies were typically 5% under the measured ones (in Carrier and Wei, arXiv:cond-mat/0403409), while its gaps are usually too narrow, and its spin splittings have had only one test against measurement (Sakano et al., arXiv:1205.3005)."}, "notes": ["The bands, and so the gap, were made self-consistent with spin–orbit coupling, with no atom moved.", "The crystal has an inversion, which with time reversal keeps every level twofold, so no band's spins are split.", "Coordinates of k are in the reciprocal axes of the conventional cell.", "The remaining notes are on the crystal's structure and ground state.", "In a crystal of molecules, the gap in r²SCAN+rVV10 was typically 35 to 45% narrower than by G₀W₀ in our tests."], "structure": {"cell": {"a": 5.416, "b": 8.101, "c": 12.174, "alpha": 87.59, "beta": 79.99, "gamma": 86.54}, "sites": [["C", "2i", 0.0246, 0.3202, 0.3501], ["C", "2i", 0.0194, 0.3148, 0.1414], ["C", "2i", 0.0651, 0.7324, 0.7412], ["C", "2i", 0.1389, 0.7369, 0.9398], ["C", "2i", 0.2171, 0.4348, 0.3638], ["C", "2i", 0.26, 0.8407, 0.699], ["C", "2i", 0.2791, 0.8502, 0.5854], ["C", "2i", 0.281, 0.8945, 0.3137], ["C", "2i", 0.2888, 0.2981, 0.7662], ["C", "2i", 0.3197, 0.838, 0.2055], ["C", "2i", 0.3262, 0.2403, 0.6584], ["C", "2i", 0.4353, 0.9322, 0.4935], ["C", "2i", 0.4597, 0.8581, 0.382], ["C", "2i", 0.4646, 0.2582, 0.8353], ["H", "2i", 0.0625, 0.692, 0.0234], ["H", "2i", 0.1479, 0.8718, 0.9375], ["H", "2i", 0.1317, 0.5535, 0.3947], ["H", "2i", 0.1134, 0.97, 0.3445], ["H", "2i", 0.1199, 0.3731, 0.7963], ["H", "2i", 0.1799, 0.8695, 0.1531], ["H", "2i", 0.185, 0.2663, 0.606], ["H", "2i", 0.3313, 0.3841, 0.4241], ["H", "2i", 0.332, 0.6858, 0.9165], ["H", "2i", 0.337, 0.4577, 0.2839], ["H", "2i", 0.373, 0.9026, 0.7473], ["H", "2i", 0.4343, 0.3036, 0.9195], ["O", "2i", 0.1049, 0.7486, 0.556], ["O", "2i", 0.2059, 0.3946, 0.1107]], "relaxed_in": "r²SCAN+rVV10", "starting_structure": "a measured one from the Crystallography Open Database"}, "values": {"r²SCAN_gap_without_the_coupling_eV": 2.42, "r²SCAN_gap_with_the_coupling_eV": 2.42, "valence_top_at": "zone-boundary point k = (0, 0.5, 0.5)", "conduction_bottom_at": "zone-boundary point k = (0, 0, 0.5)", "valence_spin_splitting_meV": 0, "valence_spin_splitting_coefficient_α_eV_Å": 0, "conduction_spin_splitting_meV": 0, "conduction_spin_splitting_coefficient_α_eV_Å": 0}, "ground_state": {"method": "r²SCAN+rVV10", "program": "dft", "energy_above_hull_meV_per_atom": 204, "magnetic_order": "none"}, "notes_on_the_results": {"notes": ["Without the coupling, neither edge is a threefold level that lies clear of the other bands, so no split-off energy is given.", "The remaining notes are on the crystal's structure and ground state.", "Its volume ends 7% smaller than in the measured structure from which it began. The calculation leaves out thermal and zero-point expansion."]}, "run_times": {"this_property": ["r²SCAN single point, 2 runs (56 atoms): 7 s (24 k-points) and 18 s (84 k-points) on 16 vCPUs (Intel Xeon).", "r²SCAN single point with band energies, 2 runs (56 atoms, 24 k-points): 18 s (bands at 51 k-points) and 55 s (bands at 111 k-points) on 16 vCPUs (Intel Xeon).", "r²SCAN+SOC single point with band energies (56 atoms, 24 k-points, with a search for the band edges over many further k-points): 30 s on 16 vCPUs (Intel Xeon).", "Together these used 34 vCPU-minutes."]}}